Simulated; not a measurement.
{"formula": "C14H12BrNO", "space_group": "P2_1", "property": "Bader charges", "method": {"name": "r²SCAN+rVV10, with Bader's analysis of the density", "program": "our DFT code", "known_error": "In our tests on over 100 crystals, our DFT code's and VASP's mean charges of an element differed by 0.01 e in the median, and by about 0.3 e at most, in perchlorates, where our DFT code's match a calculation with all the electrons."}, "notes": ["Sites are numbered by element in the order of the structure's list, and are given only where an element's atoms differ by 0.05 e or more.", "A Bader charge is not an oxidation state: in a salt it's usually smaller, and in an alloy it also counts how the atoms share the space.", "Our own script averages the atoms' charges, and gives any maximum of the density on a bond between two like atoms of a non-metal or metalloid to those atoms.", "The remaining notes are on the crystal's structure and ground state.", "In a crystal of molecules, the gap in r²SCAN+rVV10 was typically 35 to 45% narrower than by G₀W₀ in our tests."], "values": {"mean_charges_e": {"C": 0.11, "H": 0.09, "O": -1.16, "N": -1.33, "Br": -0.07}, "charges_of_unlike_sites_e": {"C1": 0.45, "C2": -0.05, "C3": -0.06, "C4": -0.01, "C5": -0.04, "C6": -0.01, "C7": -0.02, "C8": 0.01, "C9": 0.38, "C10": 0.58, "C11": 0.0, "C12": -0.02, "C13": 0.43, "C14": -0.11, "H1": 0.05, "H2": 0.05, "H3": 0.06, "H4": 0.04, "H5": 0.06, "H6": 0.08, "H7": 0.09, "H8": 0.02, "H9": 0.07, "H10": 0.03, "H11": 0.02, "H12": 0.47}, "mean_basin_volumes_Å3": {"C": 10.1, "H": 6.3, "O": 14.0, "N": 13.9, "Br": 34.4}}, "structure": {"cell": {"a": 6.554, "b": 7.588, "c": 11.722, "beta": 104.4}, "sites": [["C", "2a", -0.0094, 0, 0.0701], ["C", "2a", 0.0045, 0.3017, 0.4566], ["C", "2a", 0.0335, 0.4224, 0.2704], ["C", "2a", 0.0852, 0.834, 0.6622], ["C", "2a", 0.2101, 0.358, 0.507], ["C", "2a", 0.2377, 0.4804, 0.3182], ["C", "2a", 0.305, 0.7754, 0.7197], ["C", "2a", 0.2959, 0.9535, 0.2808], ["C", "2a", 0.3245, 0.4479, 0.4371], ["C", "2a", 0.3192, 0.8827, 0.1749], ["C", "2a", 0.3269, 0.276, 0.7296], ["C", "2a", 0.3475, 0.3474, 0.6235], ["C", "2a", 0.4621, 0.9328, 0.3803], ["C", "2a", 0.4926, 0.2932, 0.8282], ["H", "2a", 0.0402, 0.9468, 0.822], ["H", "2a", 0.0384, 0.1361, 0.0931], ["H", "2a", 0.0855, 0.7336, 0.4904], ["H", "2a", 0.1008, 0.4496, 0.8706], ["H", "2a", 0.106, 0.4946, 0.0198], ["H", "2a", 0.1548, 0.024, 0.2859], ["H", "2a", 0.1849, 0.2069, 0.7351], ["H", "2a", 0.3051, 0.651, 0.7671], ["H", "2a", 0.3258, 0.5491, 0.265], ["H", "2a", 0.3863, 0.8718, 0.7844], ["H", "2a", 0.3964, 0.7545, 0.655], ["H", "2a", 0.3694, 0.0633, 0.5194], ["O", "2a", 0.1694, 0.8915, 0.0727], ["N", "2a", 0.479, 0.9912, 0.4931], ["Br", "2a", 0.469, 0.186, 0.9705]], "relaxed_in": "r²SCAN+rVV10", "starting_structure": "a measured one from the Crystallography Open Database"}, "ground_state": {"method": "r²SCAN+rVV10", "program": "our DFT code", "energy_above_hull_meV_per_atom": 219, "magnetic_order": "none"}, "notes_on_the_results": {"notes": ["The remaining notes are on the crystal's structure and ground state.", "Its volume ends 5% smaller than in the measured structure from which it began. The calculation leaves out thermal and zero-point expansion."]}, "run_times": {"this_property": ["Our DFT code, r²SCAN+rVV10 single point with Bader charges (58 atoms, 72 k-points): 41 s on 16 vCPUs (Intel Xeon)."]}}